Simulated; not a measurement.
{"step": "RuCp2* → Ru(Cp)* + (Cp)*", "covered_by": "NH*, 12 in the cell, or 7.5 a nm²", "abbreviations": {"Cp": "cyclopentadienyl, C5H5"}, "face": "Ru(0001)", "about": "Part of a network of reactions for the thermal atomic layer deposition of Ru on itself. The slab was cut from the crystal at rev-vdW-DF2's lattice (a = 2.711, c = 4.276 Å), and is 6.4 Å thick, with its lowest 50% of atoms held. In rev-vdW-DF2's tests of this slab with Cl, CO and an adatom, a finer k-mesh than the energies' moved an energy of adsorption by up to 0.01 eV (0.5%), a wider cell (where the site was the same) by 0.01 eV (0.6%), and more held layers by 0.07 eV (3.3%), where the percentages are of those energies' mean size.", "method": "Plane-wave PAW DFT in our DFT code. rev-vdW-DF2 made the structures and vibrations, from starts that learned potentials proposed, and r²SCAN+rVV10, optB88-vdW and RPBE are single points on those structures. optB88-vdW is close kin to rev-vdW-DF2, so their agreement shows little. RPBE has no dispersion, so it binds large fragments too weakly, to the slab and to each other. A star marks what is adsorbed. Energies are electronic, with no zero-point energy unless they say so. PET-MAD ran with D3 dispersion. The slab is Ru100, with its lowest 50 atoms held, in a cell of 1.59 nm² by 27.5 Å, with a dipole correction. Its k-mesh is 2×2 shifted for structures and 3×3 shifted for energies, which are extrapolated from a Gaussian smearing of 0.2 eV. Each energy had a search for lower electronic states. rev-vdW-DF2's also tested for a magnet, and the other methods have spin only where it found one. In a bond or a structure the slab's atoms are marked (s) and the layer's (l), and z is from the slab's highest atom under the layer alone. Atoms count as bonded within 1.22 times the sum of their covalent radii plus 0.1 Å, and hollows of different stacking aren't told apart. Wavenumbers are with the slab held still, so by the reduced mass the stretch of a bond to one of its atoms is too low, by up to about half where that atom is much the lighter. The layer is held still too, so the stretch of a heavy atom's bond to one of its light atoms can be several times too low. The layer's copies are spectators, and whatever the equation names is added to them. Every structure has that same count, which stay whole on the slab but are arranged anew, and its energy is taken against the layer alone, as its own search arranged it, which needn't be the lowest way. What is added can squeeze the spectators into the rest of a small cell, which can cost more than on a wide face at this coverage. Only a metal atom that is added, bare or in a complex, may bond to spectators, and not if one of its ligands is their like. Any other bond to one counts as another species, and so as another step. Whether such a layer would form, or last at a process's temperature, isn't tested here. Each reactant and product is at its lowest found, in a cell of its own with the whole layer. But RuCp2* was sought by landing the free molecule, so a lower form may lie behind a barrier. A path may pass through such a form, and the values still count from the given one.", "the_layer_alone_in_rev-vdW-DF2": {"copies_by_their_bonds": {"N to 3 Ru": 12}}, "search": "The learned potential PET-MAD began 32 scans, tried tops in 64 further arrangements of the spectators, and refined the lowest. DFT tried 2 of its lowest paths, and a lower one may exist. Moves between sites, of the spectators too, are taken to be faster than the step.", "known_errors": ["Against 15 barriers of small molecules on Ru, Rh, Ir and NiAl, derived from measurements (three are those of functionals that match molecular beams, one of them RPBE), the mean absolute error was 0.41 eV (46% of the mean size) in rev-vdW-DF2, 0.50 (55%) in r²SCAN+rVV10, 0.35 (39%) in optB88-vdW and 0.16 (18%) in RPBE. On average rev-vdW-DF2 put the 7 from the gas 0.56 eV (77%) too low, the 5 splittings on the surface 0.29 eV (31%) too low and the 3 recombinations 0.28 eV (22%) too high. In rev-vdW-DF2, 29 differences between them of over 0.2 eV (0.87 on average) were 58% off, and 86% had the right sign. So rev-vdW-DF2 missed our pass mark (0.2 eV and 25%, with differences under 50% off and 85% right in sign). RPBE met it. Trends between faces are barely tested. No measured case had a halogen, a precursor or a large ligand, or was on Mo or a silicide.", "In all 26 whole reactions that were checked against tabulated enthalpies (of metal halides, carbonyls and RuO₄), all four methods put the way from the gaseous precursor to the film too far uphill, by a mean 1.6 to 1.9 eV a molecule (47% to 57% of the mean size). Their spread doesn't show this error, and how it's shared among the steps is unknown.", "That check is of clean faces. Among spectators only two values were checked, water's binding among O on Ru and CO's barrier to burning among O on Rh (with 0.44 of a layer, against the measured 0.5), and the mean absolute error was 0.18 eV (20% of the mean size) in rev-vdW-DF2, 0.33 (37%) in r²SCAN+rVV10, 0.18 (21%) in optB88-vdW and 0.27 (30%) in RPBE. These are too few for a pass.", "A lower arrangement may exist. A fragment that is no step's reactant has seldom had such a start.", "Of 161 random states and tops on covered faces, a search twice as long from another seed found one lower by over 0.1 eV for 29 (18%), by 1.12 eV at most, and only a higher one for 25. It found one for 1 of the 2 that had none.", "In 14 random cases with no spin in the narrower cells, VASP's r²SCAN+rVV10 gave the saddles' heights over their two ends within 0.008 eV of this program's on average (1.0% of their mean size), and 0.04 eV at worst."], "outcome": "The top is a saddle that was converged on DFT's forces, with a negative curvature along its mode. DFT relaxations from its two sides gave the structures before and after it. Those could stop at 0.05 eV/Å, so either may be a shelf and no true minimum. It's the highest point of a path of several stages, not all of which DFT followed. The reactants are still whole on both sides of this saddle, so it only changes how they're bound. ", "top_above_the_reactants_eV": {"covered": {"rev-vdW-DF2": 1.89, "r²SCAN+rVV10": 1.83, "optB88-vdW": 1.83, "RPBE": 2.9, "range": "1.07 eV, 51% of their mean size (0.06 eV without RPBE)"}, "clean": {"rev-vdW-DF2": 1.19, "r²SCAN+rVV10": 1.26, "optB88-vdW": 1.21, "RPBE": 1.25}}, "top_above_the_free_molecule_eV": {"covered": {"rev-vdW-DF2": 1.12, "r²SCAN+rVV10": 0.82, "optB88-vdW": 0.87, "RPBE": 3.21, "range": "2.39 eV, 159% of their mean size (0.30 eV without RPBE)", "signs": "agree"}, "clean": {"rev-vdW-DF2": 0.08, "r²SCAN+rVV10": -0.18, "optB88-vdW": 0.15, "RPBE": 1.78}}, "rise_of_the_top_from_the_clean_face_eV": {"rev-vdW-DF2": 1.04, "r²SCAN+rVV10": 1.0, "optB88-vdW": 0.73, "RPBE": 1.43, "range": "0.70 eV, 67% of their mean size (0.31 eV without RPBE)", "signs": "agree"}, "rates": {"about": "By transition-state theory, at kT/h over the highest in free energy of the top and the two sides, with no tunnelling, diffusion or count of equivalent paths. Where two fragments meet, a constant is per site, and is to be multiplied by both coverages. The adsorbate's atoms vibrate harmonically on a rigid slab, with imaginary modes and those under 50 cm⁻¹ raised to that, which understates the entropy of what is loosely bound. They leave out the layer's own vibrations and the entropy of its arrangements. The products apart have no energy here, so no rise to them is counted.", "°C": [200, 300, 400], "forward": {"rev-vdW-DF2_zero_point_change_to_the_top_eV": -0.08, "rev-vdW-DF2_prefactor_over_the_top_at_300_°C_per_s": "1.5e+12", "log10_rate_constant_per_s": {"rev-vdW-DF2": [-7.2, -3.8, -1.3], "r²SCAN+rVV10": [-6.5, -3.2, -0.9], "optB88-vdW": [-6.6, -3.3, -0.9], "RPBE": [-18.0, -12.7, -8.9], "range": [11.5, 9.5, 8.0], "range_without_RPBE": [0.7, 0.6, 0.4]}}, "from_the_gas": {"about": "Of an ideal gas that is trapped at every collision, and then either leaves or takes this step, on 15 sites a nm². It assumes a free way to where the path begins, which may be a ready hole in the layer, so the real chance may be orders of magnitude lower.", "collisions_per_site_and_s_at_10_Pa": [5300.0, 4800.0, 4500.0], "log10_chance_per_collision_if_the_way_in_is_free": {"rev-vdW-DF2": [-16.0, -13.8, -12.2], "r²SCAN+rVV10": [-12.9, -11.2, -10.0], "optB88-vdW": [-13.4, -11.7, -10.4], "RPBE": [-38.3, -32.2, -27.9], "range": [25.4, 21.0, 17.9], "range_without_RPBE": [3.1, 2.6, 2.2]}}}, "in_rev-vdW-DF2": {"apart": {"RuCp2*": "no bond to the slab"}, "along_the_path": {"before": {"eV_against_the_top_on_the_structures_mesh": -0.23, "parting_Ru1–C10_Å": 2.13, "bonded": "no bond to the slab; Ru to a spectator's N"}, "top": {"eV_against_the_top_on_the_structures_mesh": 0.0, "parting_Ru1–C10_Å": 2.3, "bonded": "no bond to the slab; Ru to a spectator's N"}, "after": {"eV_against_the_top_on_the_structures_mesh": -0.38, "parting_Ru1–C10_Å": 2.98, "bonded": "Ru to 1 Ru; C to 1 Ru; Ru to a spectator's N (×2)"}}, "at_the_top": {"bonds_to_the_slab_Å": "none, and the nearest contact is 2.25 Å", "own_bonds_Å": {"C2–C4": 1.4, "C4–C6": 1.45, "C6–C8": 1.39, "Ru1–C10": 2.3, "C2–C10": 1.44, "C8–C10": 1.45, "Ru1–C12": 2.14, "Ru1–C14": 2.12, "C12–C14": 1.44, "Ru1–C16": 2.2, "C14–C16": 1.44, "Ru1–C18": 2.2, "C16–C18": 1.42, "Ru1–C20": 2.2, "C12–C20": 1.43, "C18–C20": 1.45}, "bader_charge_e": 0.01, "bader_charges_e": {"Ru1": 0.72, "C2": -0.06, "C4": -0.13, "C6": -0.1, "C8": -0.08, "C10": -0.14, "C12": -0.1, "C14": -0.1, "C16": -0.09, "C18": -0.1, "C20": -0.14}, "work_function_eV": {"the_layer_alone": 3.21, "with_it": 3.44}, "wavenumbers_cm-1": "21i 57 63 81 90 98 121 125 152 169 188 283 336 378 422 546 559 594 599 662 691 774 783 788 796 803 814 819 822 829 859 877 880 960 971 985 990 1026 1032 1035 1042 1091 1097 1222 1229 1317 1326 1335 1342 1377 1396 1400 1432 2958 3005 3089 3097 3109 3116 3119 3122 3138 3176", "to_the_nearest_spectators_Å": ["Ru1–N(l) 2.02", "H7–H(l) 1.96", "H3–H(l) 2.12"], "structure_Å": "Ru1 0.00 0.00 3.04; C2 0.60 -2.90 3.34; H3 -0.33 -3.46 3.34; C4 1.74 -3.19 2.58; H5 1.87 -4.12 2.00; C6 2.79 -2.29 3.00; H7 3.79 -2.26 2.60; C8 2.28 -1.46 3.99; H9 2.83 -0.69 4.53; C10 0.88 -1.78 4.19; H11 0.39 -1.66 5.16; C12 -0.14 2.10 3.38; H13 0.48 2.82 2.85; C14 0.20 1.41 4.60; H15 1.11 1.55 5.19; C16 -0.92 0.57 4.95; H17 -0.97 -0.08 5.82; C18 -1.89 0.68 3.94; H19 -2.84 0.15 3.91; C20 -1.44 1.66 2.97; H21 -2.04 2.03 2.13; N(l) 1.24 -0.13 1.45; H(l) 5.66 -2.68 2.18; H(l) -1.22 -4.99 2.18"}}, "notes": ["RuCp2* is bound differently on the clean face (C to 1 Ru (×3)), so the two faces' values are of unlike states.", "On the clean face, the saddle's mode hardly changes the reacting Ru–C distance, so it's mainly another motion, such as a turn, a slide or an approach to the slab.", "In RPBE the reactant lies above the free molecule at this structure, so barriers and rates from that state mean little there."], "run_times": ["a search for a fragment's layers with the learned potential PET-MAD (162 atoms): 2,599 s on 16 vCPUs (AMD EPYC).", "anneals by molecular dynamics, and relaxations with a learned potential, and not DFT (124 atoms): 93 s on one shared H100.", "relaxations with a learned potential, and not DFT (124 atoms): 1 s on one shared H100.", "rev-vdW-DF2 relaxation of a slab in our DFT code, 4 runs (124 atoms): 105 to 121 s each on 16 vCPUs (AMD EPYC).", "rev-vdW-DF2 single point on a slab in our DFT code, with a search for lower electronic states, 4 runs (124 to 145 atoms): 66 to 1,551 s each on 16 vCPUs (AMD EPYC).", "a search for a fragment's poses with the learned potential PET-MAD (121 atoms): 428 s on 16 vCPUs (AMD EPYC).", "a search for a step's saddles with the learned potential PET-MAD, 2 runs (121 to 145 atoms): 3,538 to 6,174 s each on 16 vCPUs (AMD EPYC).", "a search for a fragment's poses among spectators with the learned potential PET-MAD (145 atoms): 408 s on 16 vCPUs (AMD EPYC).", "rev-vdW-DF2 search for a saddle and its ends in our DFT code, with the learned potential PET-MAD choosing the steps (145 atoms): 13,357 s on 16 vCPUs (AMD EPYC).", "r²SCAN+rVV10 single point on a slab in our DFT code, with a search for lower electronic states, 2 runs (124 to 145 atoms): 358 to 674 s each on 16 vCPUs (AMD EPYC).", "optB88-vdW single point on a slab in our DFT code, with a search for lower electronic states, 2 runs (124 to 145 atoms): 111 to 208 s each on 16 vCPUs (AMD EPYC).", "RPBE single point on a slab in our DFT code, with a search for lower electronic states, 2 runs (124 to 145 atoms): 78 to 145 s each on 16 vCPUs (AMD EPYC).", "rev-vdW-DF2 force constants of an adsorbate by finite differences in our DFT code, 4 runs (145 atoms): 1,650 to 1,999 s each on 16 vCPUs (AMD EPYC)."]}